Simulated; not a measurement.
{"formula": "Cs5TlCl6", "space_group": "C2/m", "property": "Bader charges", "method": {"name": "r²SCAN+rVV10, with Bader's analysis of the density", "program": "our DFT code", "known_error": "In our tests on over 100 crystals, our DFT code's and VASP's mean charges of an element differed by 0.01 e in the median, and by about 0.3 e at most, in perchlorates, where our DFT code's match a calculation with all the electrons."}, "notes": ["A Bader charge is not an oxidation state: in a salt it's usually smaller, and in an alloy it also counts how the atoms share the space.", "Our own script averages the atoms' charges, and gives any maximum of the density on a bond between two like atoms of a non-metal or metalloid to those atoms.", "The values leave out spin–orbit coupling.", "The remaining notes are on the crystal's structure and ground state.", "Without spin–orbit coupling, the gap in r²SCAN+rVV10 of a halide of Tl or Pb is typically about 10% too narrow.", "With spin–orbit coupling a gap in r²SCAN+rVV10 is usually too narrow, so it needn't be nearer the real one than the gap without."], "structure": {"cell": {"a": 8.364, "b": 14.477, "c": 8.352, "beta": 109.53}, "sites": [["Cs", "2a", 0, 0, 0], ["Cs", "4g", 0, 0.3303, 0], ["Cs", "4h", 0, 0.1657, 0.5], ["Tl", "2d", 0, 0.5, 0.5], ["Cl", "4i", 0.2633, 0, 0.7444], ["Cl", "8j", 0.2394, 0.3406, 0.7409]], "relaxed_in": "r²SCAN+rVV10", "starting_structure": "a calculated one from the Alexandria database"}, "values": {"mean_charges_e": {"Cs": 0.85, "Tl": 0.73, "Cl": -0.83}, "mean_basin_volumes_Å3": {"Cs": 39.5, "Tl": 34.9, "Cl": 38.3}}, "ground_state": {"method": "r²SCAN+rVV10", "program": "our DFT code", "energy_above_hull_meV_per_atom": 44, "magnetic_order": "none"}, "notes_on_the_results": {"notes": ["The basins leave out 3% of the cell, where the density is under 0.001 electrons per bohr³."]}, "run_times": {"this_property": ["Our DFT code, r²SCAN+rVV10 single point with Bader charges (12 atoms, 100 k-points): 17 s on 16 vCPUs (Intel Xeon)."]}}